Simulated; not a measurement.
{"formula": "Mg4CuZn2", "space_group": "R-3m", "property": "relaxed structure and formation energy", "method": {"name": "r²SCAN", "program": "dft", "known_error": "On alloys and other crystals with few anions or none in our tests, it missed measured formation enthalpies by 0.05 eV per atom and volumes by 1.5% on average. Its competing phases and elements may have used any of our builds. Put on one zero, their energies agreed within 0.13 meV per atom in nine of ten, but about one magnetic run in fifty ended in another state."}, "notes": ["A learned potential took the relaxation's first steps, and DFT finished it. No distortion of lower symmetry was looked for, except any that an order of spins or orbitals brings, so the crystal may be unstable against one.", "The hull is built from a list of measured and predicted phases of these elements, in the same method. Most of those were relaxed by a learned potential and then loosely by DFT, which in a few left the potential's cell as it was.", "In our tests the cohesive energies of 22 transition metals missed by 0.4 eV per atom on average, and a compound carries its elements' errors in proportion.", "The states at the Fermi level are averaged over about 0.1 eV.", "A label such as Mg1 counts that element's sites, in the structure's order.", "The formation energy is relative to hcp Mg, fcc Cu and hcp Zn.", "Our list of phases has no other structure of this formula, so none was compared."], "structure": {"cell": {"a": 4.511, "c": 21.965}, "sites": [["Mg", "6c", 0, 0, 0.1262], ["Mg", "6c", 0, 0, 0.3762], ["Cu", "3a", 0, 0, 0], ["Zn", "6c", 0, 0, 0.2528]], "relaxed_in": "r²SCAN", "before_relaxation": {"source": "a calculated one from the Alexandria database", "space_group": "R-3m", "cell": {"a": 4.57, "c": 22.025}, "sites": [["Mg", "6c", 0, 0, 0.1261], ["Mg", "6c", 0, 0, 0.3772], ["Cu", "3a", 0, 0, 0], ["Zn", "6c", 0, 0, 0.2522]]}}, "values": {"formation_energy_eV_per_atom": -0.03, "energy_above_hull_meV_per_atom": 99, "cohesive_energy_eV_per_atom": 1.98, "band_gap_eV": 0.0, "states_at_fermi_level_per_eV_per_atom": 0.32, "unenhanced_sommerfeld_coefficient_mJ_per_K2_per_mol_of_atoms": 0.75, "density_g_per_cm3": 3.75, "volume_Å3_per_atom": 18.43, "magnetic_order": "none", "dimensions_of_bonding": 3, "is_polar": false, "nearest_neighbours_Å": {"Mg–Zn": 2.71, "Mg–Cu": 2.77}, "neighbours": {"Mg1": "1 Cu at 2.77 Å, 4 Zn (1 at 2.78 and 3 at 2.79 Å) and 6 Mg (3 at 3.15 and 3 at 3.18 Å)", "Mg2": "4 Zn (1 at 2.71 and 3 at 2.73 Å), 3 Cu at 2.77 Å and 6 Mg (3 at 3.18 and 3 at 3.22 Å)", "Cu": "8 Mg at 2.77 Å and 6 Zn at 3.15 Å", "Zn": "8 Mg at 2.71 to 2.79 Å and 3 Cu at 3.15 Å"}, "lowest_mixture_of_other_formulas": [{"formula": "Mg2CuZn3", "space_group": "R-3m", "share_of_atoms": 0.429, "formation_energy_eV_per_atom": -0.198, "structure_is_from": "Alexandria"}, {"formula": "Mg", "share_of_atoms": 0.357}, {"formula": "MgCuZn", "space_group": "Imma", "share_of_atoms": 0.214, "formation_energy_eV_per_atom": -0.208, "structure_is_from": "the Materials Project"}], "energy_above_that_mixture_meV_per_atom": 99}, "notes_on_the_results": {"notes": ["No lower state came from starting with parallel spins."]}, "run_times": {"relaxation_and_ground_state": ["The learned potential PET-MAD, first guess at the structure, which DFT may not use (7 atoms): 13 s on 4 vCPUs (AMD EPYC).", "r²SCAN single point, 5 runs (7 atoms): from 10 s (256 k-points, light settings) to 22 s (864 k-points) on 4 vCPUs (Intel Xeon), summing to 83 s.", "r²SCAN relaxation (7 atoms, 320 k-points, 5 steps): 23 s on 4 vCPUs (Intel Xeon).", "r²SCAN single point with band energies (7 atoms, 392 k-points, bands at 180 k-points): 35 s on 4 vCPUs (Intel Xeon).", "Together these used 10 vCPU-minutes."]}}